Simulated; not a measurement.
{"formula": "Cd4TeSe3", "space_group": "R3m", "property": "point defect", "of": {"defect": "Se on Te's site"}, "method": {"name": "r²SCAN+rVV10 supercell at one k-point, searched from several starting structures in PBEsol, corrected for its size, and set against HSE06's band edges", "program": "VASP 6.6.1, with our DFT code for the band edges and the permittivity, and pydefect 0.10.1 for the correction", "known_error": "This sort of defect wasn't checked systematically, but donors' levels deeper than 0.1 eV were 0.4 eV from measured ones on average, and anion vacancies' 0.6 eV; formation energies were 0.5 eV off for Schottky and Frenkel pairs, nearly all in halides, and a like calculation of neutral oxygen vacancies was 0.8 eV off."}, "notes": ["The remaining notes are on the crystal's structure and ground state.", "The ground state's two gaps alone don't show whether spin–orbit coupling has inverted the bands.", "With spin–orbit coupling a gap in r²SCAN+rVV10 is usually too narrow, unless the bands are inverted, so it needn't be nearer the real one than the gap without."], "caution": "Some of these results are doubtful; see the notes after them.", "values": {"host_band_gap_eV": 0.92, "stable_charges": [0], "transition_levels": [], "formation_energy_with_fermi_level_at_valence_band_top_eV": {"+1": 0.34, "0": -0.13}, "formation_energy_with_fermi_level_in_mid_gap_eV": -0.13, "growth_for_these_energies": {"favours_the_defect": "most", "chemical_potentials_from_elements_at_0_K_eV": {"Se": -0.42, "Te": 0.0}, "in_equilibrium_with": ["the phases into which the crystal would decompose, in its place", "solid CdSe from the Materials Project"]}}, "structure": {"cell": {"a": 4.388, "c": 42.991}, "sites": [["Cd", "3a", 0, 0, 0], ["Cd", "3a", 0, 0, 0.2419], ["Cd", "3a", 0, 0, 0.4943], ["Cd", "3a", 0, 0, 0.747], ["Te", "3a", 0, 0, 0.3074], ["Se", "3a", 0, 0, 0.0612], ["Se", "3a", 0, 0, 0.5559], ["Se", "3a", 0, 0, 0.8085]], "relaxed_in": "r²SCAN+rVV10", "starting_structure": "a calculated one from the Alexandria database"}, "ground_state": {"method": "r²SCAN+rVV10", "program": "our DFT code", "energy_above_hull_meV_per_atom": 14, "magnetic_order": "none"}, "notes_on_the_results": {"notes": ["Its formation energy is below zero at every Fermi level, so either the crystal takes up this defect in bulk, or a competing phase that would limit it isn't listed.", "Charges from +2 to −2 were calculated, in a supercell of 56 atoms whose images lie 11.6 Å apart. There, at one mean-value k-point, away from Γ, VASP relaxed 13 defect structures with PBEsol, and then, with r²SCAN+rVV10, the best at each charge that the defect held. A relaxation stops, often at its first step in the second functional, once it is predicted to gain under 4 meV more in the first or 8 meV in the second, and that gain is counted. One that runs out of steps may have up to 50 meV left. The size correction (after Kumagai and Oba) uses a static permittivity of 9.8 to 10.0 by axis, from our DFT code's perturbation theory with r²SCAN. That functional gives this crystal a direct gap of only 0.53 eV, so the permittivity is a rough one, from a coarse k-mesh that avoids the points of high symmetry.", "Aligned by the mean electrostatic potential, HSE06's valence-band top lies 0.22 eV below r²SCAN+rVV10's, and its conduction-band bottom 0.24 eV above r²SCAN+rVV10's, whose gap is 0.46 eV with the supercell's settings. These values leave out spin–orbit coupling, which narrows the ground state's gap by 0.26 eV. Unless it is said below, a deep level stays put while those edges move, so its depth changes by that edge's shift.", "The defect is neutral at every Fermi level, with no level in the gap. No positive state was found to be stable in the gap (though the crossing (+1/0) lies only 0.47 eV inside the valence band).", "At a charge of 0, it has 4 Cd at 2.63 to 2.69 Å, where Te had 4 Cd at 2.77 to 2.82 Å.", "These energies put the crystal 14 meV per atom above its competing phases of other formulas, which is within the functional's error, so it is taken as level with them, which narrows the chemical potentials' range or fixes them.", "With the Fermi level at the valence-band top, the formation energy is 1.33 eV at a charge of +2. By these runs that charge is never stable, and in a larger cell the defect may not keep it.", "At a charge of +1, where it isn't stable, the last carriers may be the band's own, which only so small a cell holds near the defect. An electron that might trap itself beside it wasn't sought. Only the nearest neighbours are listed, so longer bonds may be left out.", "The remaining notes are on the crystal's structure and ground state.", "Another structure of this formula, one from the Materials Project in space group Pmm2, lies 6 meV per atom below the crystal.", "In r²SCAN+rVV10, a gap as narrow as this crystal's is often half the real one, or less."]}, "run_times": {"this_property": ["Our DFT code, r²SCAN single point, 2 runs (8 atoms): 10 s (49 k-points) and 12 s (196 k-points) on 4 vCPUs (AMD EPYC).", "Our DFT code, r²SCAN single point with band energies, 3 runs (8 atoms): from 11 s (100 k-points, bands at 4 k-points) to 22 s (98 k-points, bands at 59 k-points) on 4 vCPUs (AMD EPYC), summing to 45 s.", "Our DFT code, HSE06 single point (8 atoms, 100 k-points): 40 min on 16 vCPUs (AMD EPYC).", "Our DFT code, r²SCAN DFPT permittivity and Born charges with their ground state (8 atoms, 49 k-points): 7.3 min on 4 vCPUs (AMD EPYC).", "Our DFT code, r²SCAN DFPT Γ-point phonons with their ground state (8 atoms, 49 k-points): 9.7 min on 16 vCPUs (AMD EPYC).", "pydefect, finite-size charge corrections, 14 runs: 2 to 4 s each on 4 vCPUs, summing to 39 s.", "Its runs, timed or not, include those on the perfect crystal, and any on an element, but not those behind its hull of competing phases."]}}